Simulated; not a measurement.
{"formula": "TeSe4", "space_group": "Cc", "property": "Seebeck coefficient against doping and temperature", "of": {"carriers": "electrons"}, "method": {"name": "Boltzmann equation at a constant relaxation time, on r²SCAN's bands with spin–orbit coupling and without rVV10", "program": "The DFT code and BoltzTraP2 26.3.1", "known_error": "In our tests on 18 doped crystals with gaps under 1 eV in r²SCAN, it missed 76 measured coefficients by 24 μV/K in the median, and nine in ten by under 100. Our checks add no k-points between the lines that a note describes, so a value can occasionally be off by several times what they show, above all where many bands cross near an edge, as in a supercell."}, "notes": ["Each mass is that of one parabolic band with as many electrons and the same conductivity or Seebeck coefficient. Those are of the electrons alone, and count the undoped crystal's own among them.", "The values without an axis are for grains of all orientations side by side. In so low a symmetry the axes are the conductivity's principal ones, which are found anew at each doping and temperature.", "While one sign of carrier conducts, the coefficient depends on how the relaxation time changes with energy, and not on its length. The second set of values has scattering in proportion to the density of states, which in doped crystals missed measurements by more, nearly always falling short, and sometimes had the wrong sign.", "The highest power factor is sought among the dopings of 10¹⁷ to 10²¹ per cm³ that give the coefficient the carriers' own sign, and leave the Fermi level within 0.5 eV of the gap.", "Doping only moves the Fermi level in the static crystal's bands, which is crude at 10²¹ per cm³. Phonon drag and polarons are left out, and whether the crystal can be so doped or so heated isn't calculated.", "The remaining notes are on the crystal's structure and ground state.", "Without spin–orbit coupling, a narrow gap in r²SCAN+rVV10 of a compound of Sb, Te, Hg or Tl can be too wide as well as too narrow."], "caution": "Some of these results are doubtful; see the notes after them.", "structure": {"cell": {"a": 14.878, "b": 4.822, "c": 10.174, "beta": 118.16}, "sites": [["Te", "4a", 0, 0.2116, 0], ["Se", "4a", 0.0762, 0.4433, 0.7494], ["Se", "4a", 0.1505, 0.1501, 0.6499], ["Se", "4a", 0.3561, 0.4734, 0.5494], ["Se", "4a", 0.3942, 0.305, 0.7836]], "relaxed_in": "r²SCAN+rVV10", "starting_structure": "a calculated one from the Alexandria database"}, "values": {"net_doping_per_cm3": [1e+18, 1e+19, 1e+20, 1e+21], "seebeck_coefficient_microvolt_per_K": {"300 K": [-603, -406, -215, -70], "600 K": [-572, -491, -296, -113], "900 K": [100, -288, -330, -140]}, "seebeck_coefficient_with_scattering_by_density_of_states_microvolt_per_K": {"300 K": [-557, -359, -168, -29], "600 K": [-440, -436, -243, -70], "900 K": [273, -99, -281, -104]}, "seebeck_coefficient_by_axis_microvolt_per_K": {"best conducting": {"300 K": [-599, -401, -211, -64], "600 K": [-541, -483, -288, -104], "900 K": [163, -236, -321, -131]}, "second": {"300 K": [-609, -411, -221, -76], "600 K": [-564, -498, -303, -134], "900 K": [140, -265, -352, -158]}, "third": {"300 K": [-614, -416, -226, -82], "600 K": [-688, -510, -314, -119], "900 K": [-447, -502, -335, -145]}}, "conductivity_over_relaxation_time_1e18_per_ohm_m_s": {"300 K": [0.02, 0.2, 1.9, 16], "600 K": [0.019, 0.17, 1.6, 14], "900 K": [0.16, 0.2, 1.4, 12]}, "conductivity_over_relaxation_time_by_axis_1e18_per_ohm_m_s": {"best conducting": {"300 K": [0.038, 0.37, 3.6, 30], "600 K": [0.035, 0.3, 3.0, 24], "900 K": [0.33, 0.36, 2.4, 19]}, "second": {"300 K": [0.011, 0.11, 1.1, 10], "600 K": [0.011, 0.1, 0.99, 8.9], "900 K": [0.11, 0.12, 0.85, 7.8]}, "third": {"300 K": [0.01, 0.1, 1.0, 9.6], "600 K": [0.01, 0.096, 0.95, 8.7], "900 K": [0.046, 0.1, 0.84, 7.3]}}, "undoped_seebeck_coefficient_microvolt_per_K": {"600 K": 201, "900 K": 154}, "undoped_seebeck_coefficient_with_scattering_by_density_of_states_microvolt_per_K": {"600 K": 397, "900 K": 307}, "undoped_seebeck_coefficient_by_axis_microvolt_per_K": {"best conducting": {"600 K": 281, "900 K": 212}, "second": {"600 K": 247, "900 K": 193}, "third": {"600 K": -636, "900 K": -420}}, "undoped_conductivity_over_relaxation_time_1e18_per_ohm_m_s": {"600 K": 0.01, "900 K": 0.17}, "undoped_conductivity_over_relaxation_time_by_axis_1e18_per_ohm_m_s": {"best conducting": {"600 K": 0.022, "900 K": 0.34}, "second": {"600 K": 0.0066, "900 K": 0.11}, "third": {"600 K": 0.0024, "900 K": 0.043}}, "undoped_carriers_of_each_sign_per_cm3": {"600 K": 2.2e+17, "900 K": 4.1e+18}, "fermi_level_above_the_conduction_band_bottom_eV": {"300 K": [-0.12, -0.06, 0.01, 0.13], "600 K": [-0.29, -0.18, -0.05, 0.11], "900 K": [-0.38, -0.31, -0.14, 0.08]}, "conductivity_mass_in_electron_masses": {"300 K": [1.4, 1.4, 1.5, 1.7], "600 K": [1.7, 1.7, 1.7, 2.0], "900 K": [2.1, 2.1, 2.1, 2.4]}, "seebeck_mass_in_electron_masses": {"300 K": [2.3, 2.3, 2.4, 2.4], "600 K": [2.3, 2.3, 2.3, 2.1], "900 K": [2.1, 2.1, 2.1, 1.9]}, "highest_power_factor_over_relaxation_time_1e10_W_per_m_K2_s": {"300 K": 11, "600 K": 21, "900 K": 25}, "doping_at_that_power_factor_per_cm3": {"300 K": 4e+20, "600 K": 5e+20, "900 K": 6e+20}, "seebeck_coefficient_at_that_power_factor_microvolt_per_K": {"300 K": -128, "600 K": -172, "900 K": -185}, "gap_of_these_bands_eV": 0.72}, "ground_state": {"method": "r²SCAN+rVV10", "program": "dft", "energy_above_hull_meV_per_atom": 117, "magnetic_order": "none"}, "notes_on_the_results": {"notes": ["The undoped crystal's own electrons and holes change the coefficient by 10 μV/K or more up to 10¹⁸ per cm³ at 600 K and up to 10¹⁹ at 900 K, and the second set's often at heavier doping and lower temperature too. Those values, of which some even have their sign reversed, hang on the gap, and on giving electrons and holes the same relaxation time. r²SCAN usually makes a gap too narrow. HSE06 gives these bands a gap of 1.09 eV.", "The bands have a gap of 0.72 eV, against a gap of 0.82 eV without spin–orbit coupling.", "Within 0.3 eV of their bottom, the conduction bands have minima at a point near k = (1, 0.14, 0) (one valley, in one spin–orbit branch). Here k is in the reciprocal axes of the conventional cell. Valleys with a barrier of under 15 meV between them count as one. Where the coupling parts the spins, a valley that is named for a point may lie beside it. Where two bands cross, the interpolation can make the crossing look like a valley.", "The sums count the calculated bands' states within 1.2 eV of the band edges, with BoltzTraP2's limit on the Fermi function's argument (fd._FD_XMAX) set to 60. For the second set, our script finds the mean squared velocity at each energy in bins of 0.005 meV, on up to eight randomly shifted k-meshes.", "BoltzTraP2 interpolated the bands from 1,439 k-points that symmetry leaves distinct, and misses further points near the edges by about 1 meV. The crystal's lattice planes lie up to 9.0 Å apart, so each k-point near a band edge was put on a line of 12 across the zone, at right angles to those planes. As a check, the sums were repeated with lines of half as many, and with a Fourier series that is smoother from one line to the next, each time with other random shifts. That changes the given tables of Seebeck coefficients and conductivities by 1% or less, with a coefficient's size taken as at least 86 μV/K and at most 500.", "The undoped values hang on the gap, and the coefficient above all on the assumption that electrons and holes have the same relaxation time. At 300 K so few carriers cross the gap that they aren't given."]}, "run_times": {"this_property": ["r²SCAN single point, 2 runs (10 atoms): 11 s (36 k-points) and 24 s (120 k-points) on 4 vCPUs (AMD EPYC).", "r²SCAN single point with band energies, 2 runs (10 atoms, 81 k-points): 11 s (bands at 51 k-points) and 23 s (bands at 113 k-points) on 16 vCPUs (AMD EPYC).", "r²SCAN+SOC single point with band energies, 4 runs (10 atoms, 60 k-points): from 40 s (bands at 36 k-points) to 1.9 min (bands at 203 k-points) on 16 vCPUs (AMD EPYC), summing to 5.3 min.", "r²SCAN+SOC single point with band energies, 5 runs (10 atoms, 60 k-points): from 2.5 min to 6.2 min (both of those: bands at 197 k-points) on 16 vCPUs (Intel Xeon), summing to 24 min.", "BoltzTraP2, band interpolation and Boltzmann transport, 3 runs (10 atoms, 20 bands): from 25 s (1,229 irreducible k-points) to 27 s (1,439 irreducible k-points) on 4 vCPUs, summing to 78 s.", "BoltzTraP2, band interpolation and search for valleys (10 atoms, 20 bands, 458 irreducible k-points): 4 s on 4 vCPUs (AMD EPYC).", "Together these used 8.1 vCPU-hours."]}}